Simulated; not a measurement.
{"formula": "HoAu", "space_group": "Cmcm", "property": "orbital make-up of the electronic states", "method": {"name": "r²SCAN, with Löwdin's projections of the states", "program": "our DFT code", "known_error": "In our tests on 61 crystals, our DFT code and VASP agreed within 0.05 eV on a centre and 1 point on a share nine times in ten, but another choice of orbitals often changes a share by 10 to 60% of itself, and typically moves a centre by 0.1 eV, or by 0.3 for an early metal's d and 0.7 for a metal's p."}, "notes": ["Our DFT code projects the states on free atoms' orbitals, made orthogonal by Löwdin's method, and our own script averages over energy, so counts and shares are approximate.", "A shell's centre is the mean energy of the middle 80% of its filled states, over all its element's atoms, and its marks are the means around their 10% and 90% points. Its count includes its share of the bonds, so a formally empty shell has one too.", "Energies are from the Fermi level, and states are counted down to −12 eV, or −17 for Ho 5d. A shell may have gaps between its marks, so its centre is a mean and needn't be a level. Weight in a distant band can pull a mark far out, and the centre too.", "Densities of states are of both spins, and are converged to about 5%, except beside narrow peaks and in dips. Those at the Fermi level are averaged over about 0.1 eV, so beside a steep edge they take in its tail.", "The rest of the states lies in shells that aren't named, such as most elements' outer s, or in no orbital, as between the atoms. Most metals' empty p shells aren't projected on, so their neighbours' counts and shares take in part of that weight.", "The d shell of Ho is wide enough to take in part of the neighbours' states, so its weight in the filled states and at the Fermi level can be too high.", "These states are calculated without spin–orbit coupling, which would split Au 5d.", "The remaining notes are on the crystal's structure and ground state.", "Ho is calculated as trivalent, with its 4f electrons held in the core, so their moment and levels are left out. Its PAW file is pslibrary's, regenerated with an added f projector that was set by agreement with VASP.", "The ground state's values with spin–orbit coupling are our DFT code's without it, plus the changes that VASP finds in r²SCAN, since our DFT code can't add it with our PAW files that hold 4f electrons in the core."], "caution": "The crystal's structure or ground state is in some doubt; see the notes after the results.", "values": {"filled_shells": {"Ho 5d": {"electrons_per_atom": 2.2, "centre_eV": -2.56, "lower_mark_eV": -6.0, "upper_mark_eV": -0.3}, "Au 5d": {"electrons_per_atom": 9.5, "centre_eV": -5.3, "lower_mark_eV": -6.1, "upper_mark_eV": -4.4}}, "states_at_the_fermi_level_per_eV_per_atom": 0.65, "mean_states_per_eV_per_atom_in_ranges_from_the_fermi_level": {"−1.5 to 0 eV": 0.54, "−0.3 to 0 eV": 0.6, "0 to 0.3 eV": 0.64, "0 to 1.5 eV": 0.76}, "shares_at_the_fermi_level_percent": {"Ho 5d": 69, "Au 5d": 3, "the rest": 28}, "states_at_the_fermi_level_per_eV_per_atom_of_its_element": {"Ho 5d": 0.89, "Au 5d": 0.041}}, "structure": {"cell": {"a": 3.697, "b": 10.863, "c": 4.606}, "sites": [["Ho", "4c", 0, 0.1384, 0.25], ["Au", "4c", 0, 0.4113, 0.25]], "relaxed_in": "r²SCAN", "starting_structure": "a calculated one from the Materials Project"}, "ground_state": {"method": "r²SCAN", "program": "our DFT code", "energy_above_hull_meV_per_atom": 0, "magnetic_order_without_4f_moments": "none"}, "notes_on_the_results": {"notes": ["Within 1.5 eV of the Fermi level the density of states, per eV and atom and averaged over about 0.1 eV, is highest (1.03) at the upper end of that range. Within 1.5 eV of the Fermi level it is lowest (0.29) at the lower end of that range.", "The remaining notes are on the crystal's structure and ground state.", "Only estimates put some other structures of this formula higher, so one may still be lower. They rest partly on a stored DFT result in VASP's r²SCAN, shifted by a fit to the scale of our DFT code's r²SCAN, and partly on a structure that a learned potential relaxed, and DFT didn't."]}, "run_times": {"this_property": ["Our DFT code, r²SCAN single point with density of states (4 atoms, 800 k-points, 5,054-point k-mesh for the density of states): 16 s on 16 vCPUs (AMD EPYC)."]}}